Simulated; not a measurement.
{"formula": "La(HCO2)3", "space_group": "R3m", "property": "band gap", "method": {"name": "HSE06, without phonons or spin–orbit coupling, but for the values that name the coupling", "program": "dft"}, "notes": ["HSE06's band edges were sought on its k-mesh, at points where the ground state's bands lie at or near their edges, and where its own levels pointed to a narrower gap. So a place that symmetry doesn't fix is usually taken from those bands, and is only rough.", "Coordinates of k are in the reciprocal axes of the conventional cell."], "values": {"band_gap_eV": 6.12, "gap_type": "indirect", "valence_top_at": "near k = (0, 0, 0.51)", "conduction_bottom_at": "zone-boundary point k = (0, 1, 0.5)", "least_direct_gap_eV": 6.16, "least_direct_gap_at": "zone-boundary point k = (0, 1, 0.5)", "band_gap_with_spin_orbit_eV": 6.1}, "structure": {"cell": {"a": 10.729, "c": 4.171}, "sites": [["La", "3a", 0, 0, 0], ["H", "9b", 0.1616, 0.8384, 0.4569], ["C", "9b", 0.1805, 0.8195, 0.2071], ["O", "9b", 0.135, 0.865, 0.9861], ["O", "9b", 0.248, 0.752, 0.1638]], "relaxed_in": "r²SCAN", "starting_structure": "a calculated one from the Materials Project"}, "ground_state": {"method": "r²SCAN", "program": "dft", "energy_above_hull_meV_per_atom": 123, "band_gap_eV": 4.75, "magnetic_order": "none"}, "notes_on_the_results": {"notes": ["The gap with spin–orbit coupling is HSE06's, less the 0.02 eV that the coupling takes from the gap in r²SCAN on this structure."], "on_the_method": {"known_error": "In our tests on 19 crystals other than halides to which it gave over 6 eV, HSE06 missed the measured gap, mostly an edge of absorption, by 0.65 eV on average, and was usually too narrow."}}, "run_times": {"this_property": ["HSE06 single point with band energies (13 atoms, 45 k-points, bands at 4 k-points): 10 s on 16 vCPUs (AMD EPYC).", "r²SCAN+SOC single point with band energies (13 atoms, 112 k-points, with a search for the band edges over many further k-points): 16 s on 16 vCPUs (AMD EPYC).", "Together these used 6.9 vCPU-minutes.", "Of these, the runs added for a study of the band edges with spin–orbit coupling (methods run: r²SCAN+SOC) used 4.3 vCPU-minutes.", "A calculation may also rest on runs that weren't added for it."]}}